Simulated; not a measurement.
{"what": "Decomposition of Al(CH3CH(CH3)O)(CH3)2 in the gas", "formula": "AlC5H13O", "about": "The first step by which one uncharged molecule falls into two, in the gas, which competes with atomic layer deposition. Routes of several steps, chains of radicals, reactions between molecules and those on surfaces weren't searched, and any of them can be far faster. The molecule is a precursor, a co-reactant or a possible by-product of a cycle that deposits a conductor, and may never have been made. Formulas show which atoms are joined, and no multiple bonds.", "method": {"program": "The DFT code, in Gaussian basis sets, with all electrons and scalar relativity (X2C), but for the values that are marked as in plane waves.", "search": "The learned potential OrbMol-v2 searched each species' shapes, conformers and spins. It also ranked the breaking of every bond outside a ring, and the usual eliminations, in which an atom or group moves through a ring of up to six to another that then leaves. It sought the saddles of up to six with low products. DFT followed the loss of each ligand from a metal, and what the potential found likeliest of the rest. Retro-ene steps, those that break two bonds of a ring, and most within one alkyl group weren't searched.", "structures": "The lowest few forms of each low spin, and the saddles, were relaxed in PBE0-D3(BJ), which also gave the harmonic vibrations. That used x2c-TZVPPall on C and H, and the energies' basis on other atoms.", "energies": "Single points on those structures, each with a search for lower electronic states, in x2c-TZVPPall (quadruple zeta from K on) with added diffuse functions, and with no counterpoise correction. Open shells are unrestricted, and so is a singlet where that lowers it. Each species has the spin that is lowest in ωB97M-V, which is the main method, and a saddle has the molecule's. ωB97M(2) is a double hybrid, which can fail badly for a partly filled d shell.", "CCSD(T)": "On restricted Hartree–Fock orbitals, in x2c-TZVPPall, plus MP2's change on going to x2c-QZVPPall with added diffuse functions. Hf to Hg instead have cc-pwCVTZ-PP and cc-pwCVQZ-PP, with core potentials. The valence is correlated, with any shells just under it. It isn't extrapolated to a complete basis.", "plane_waves": "Four functionals that are used on metals' surfaces are shown for comparison, and enter no rate. They are PAW single points on the same structures and spins, with 10 Å or more between periodic images, and cutoffs centred on 510 or 570 eV. RPBE has no dispersion, and optB88-vdW is close kin to rev-vdW-DF2, so their agreement shows little.", "thermal_terms": "An ideal gas of rigid rotors with unscaled harmonic vibrations, in one conformer. The entropy of modes under about 100 cm⁻¹ is damped by Grimme's formula. All the methods share these terms, and the spin–orbit shift.", "charges_and_bond_orders": "Intrinsic charges come from the DFT code's own form of intrinsic atomic orbitals, and bond orders are Wiberg–Mayer indices in similar orbitals.", "rates": "A channel with a saddle has transition-state theory's rate, with no tunnelling. One without is a rough ceiling, as no path was calculated: the equilibrium constant, times the rate at which its products would rejoin at every collision of hard spheres 5 Å across. That ceiling and kT/h cap every channel. A barrier to rejoining, a change of spin or the need to line up can make the real rate lower by powers of ten. Each is then slowed to 100 Pa of N2 by Lindemann and Hinshelwood's formula, with strong collisions and harmonic states. They're forward rates alone, and an error of 10 kJ/mol changes one 8-fold at 300 °C. The shared entropies' error can be tenfold too, and isn't in the spread."}, "check_against_measurements": "A check on 9 measured activation energies (of β-hydride elimination from alkyls of B, Al and Ga, and of the decay of SiH4, Si2H6 and GeH4) missed its marks, as only 5 gave a saddle in PBE0. With ωB97M-V added for such saddles, 9 of the same cases give one, and ωB97M-V is off by a mean of 10 kJ/mol (6.3%), and most on Si2H6, whose saddle lies under its products. Its changes between like molecules are 83% off, and too few are clear for a verdict. On 36 measured main-group bond enthalpies (nearly all to H, halogens or alkyls, and none of them to Ga or In), ωB97M-V is off by a mean of 10 kJ/mol (3.1%), and passes the marks that were set beforehand. Against 5 measured rates of silanes' and aluminium alkyls' eliminations at high pressure, the rates were off by a mean factor of 18.1 in ωB97M-V, 19.8 in PBE0-D3(BJ) and 86.0 in r²SCAN-D4. As free-energy barriers, in ωB97M-V, 8 differences between them of over 0.2 eV (0.68 on average) were 29% off, and 100% had the right sign. So ωB97M-V missed our pass mark (tenfold, with differences under 50% off and 85% right in sign). No transition metal's rate was checked, nor the slowing at low pressure.", "searched": {"starts_of_the_molecule": 36, "channels_ranked_by_the_learned_potential": 16, "saddles_sought": 6, "saddles_that_it_found": 6}, "channels": [{"reaction": "Al(CH3CH(CH3)O)(CH3)2 → AlH(CH3)2 + CH3C(CH3)O", "how": "H moves from C to Al through a ring of 4 atoms, and the bond between that Al and O breaks", "products_less_the_molecule": {"enthalpy_at_298_K_kJ_per_mol": {"ωB97M-V": 188.5, "PBE0-D3(BJ)": 189.6, "r²SCAN-D4": 190.1, "ωB97M(2)": 188.3, "CCSD(T)": 193.3}, "agreement": "They agree on its sign, and span 5 kJ/mol, or 3% of ωB97M-V's.", "the_same_in_plane_waves": {"rev-vdW-DF2": 177.8, "r²SCAN+rVV10": 192.9, "optB88-vdW": 179.5, "RPBE": 143.7}, "PBE0-D3(BJ)_entropy_at_298_K_and_1_bar_J_per_mol_K": 172}, "saddle": {"notes": "It's the lowest of 16 tries with the learned potential, refined in PBE0-D3(BJ). It was followed downhill to both sides in PBE0-D3(BJ). In ωB97M-V's enthalpy it lies below the separate products.", "over_the_molecule": {"enthalpy_at_298_K_kJ_per_mol": {"ωB97M-V": 133.0, "PBE0-D3(BJ)": 130.2, "r²SCAN-D4": 121.2, "ωB97M(2)": 137.3, "CCSD(T)": 141.9}, "agreement": "They agree on its sign, and span 21 kJ/mol, or 16% of ωB97M-V's.", "the_same_in_plane_waves": {"rev-vdW-DF2": 120.2, "r²SCAN+rVV10": 121.2, "optB88-vdW": 119.0, "RPBE": 120.9}, "PBE0-D3(BJ)_entropy_at_298_K_and_1_bar_J_per_mol_K": -12}, "in_PBE0-D3(BJ)": {"imaginary_wavenumber_cm⁻¹": 183, "breaking": [{"bond": "C–H", "length_Å": 2.182, "PBE0_order": 0.09}, {"bond": "Al–O", "length_Å": 1.966, "PBE0_order": 0.36}], "forming": [{"bond": "Al–H", "length_Å": 1.652, "PBE0_order": 0.71}], "atoms_Å": "Al 0.000 0.000 0.000; C 0.799 0.810 -1.599; H 1.889 0.728 -1.578; H 0.453 0.346 -2.527; H 0.555 1.875 -1.662; C 0.519 0.525 1.818; H 0.023 -0.071 2.589; H 1.598 0.417 1.965; H 0.270 1.573 2.011; C -1.307 -2.656 -1.615; H -0.815 -2.043 -2.365; H -1.084 -3.709 -1.827; H -2.387 -2.527 -1.655; C -0.767 -2.360 -0.258; H -1.607 -0.348 -0.161; C -1.514 -2.866 0.928; H -1.157 -2.390 1.837; H -2.588 -2.732 0.814; H -1.312 -3.942 0.998; O 0.396 -1.921 -0.128"}}, "forward_rate_at_300_°C": {"log10_per_s_in_100_Pa_of_N2": {"ωB97M-V": 0.6, "PBE0-D3(BJ)": 0.8, "r²SCAN-D4": 1.6, "ωB97M(2)": 0.2, "CCSD(T)": -0.3}, "in_ωB97M-V": {"at_high_pressure": {"log10_per_s": 0.6, "Arrhenius_energy_kJ_per_mol": 142, "log10_of_the_prefactor_per_s": 13.5}, "log10_of_the_share_of_10_Pa_of_this_reactant_that_this_step_alone_would_split_at_equilibrium": -2.0}}}, {"reaction": "Al(CH3CH(CH3)O)(CH3)2 → Al(CH3)3 + CH3CHO", "how": "C moves from C to Al through a ring of 4 atoms, and the bond between that Al and O breaks", "products_less_the_molecule": {"enthalpy_at_298_K_kJ_per_mol": {"ωB97M-V": 177.7, "PBE0-D3(BJ)": 179.9, "r²SCAN-D4": 179.0, "ωB97M(2)": 178.8, "CCSD(T)": 182.4}, "agreement": "They agree on its sign, and span 5 kJ/mol, or 3% of ωB97M-V's.", "the_same_in_plane_waves": {"rev-vdW-DF2": 171.4, "r²SCAN+rVV10": 182.7, "optB88-vdW": 172.1, "RPBE": 128.8}, "PBE0-D3(BJ)_entropy_at_298_K_and_1_bar_J_per_mol_K": 181}, "saddle": {"notes": "It's the lowest of 16 tries with the learned potential, refined in PBE0-D3(BJ). Only the potential's own saddle, which lies close by, was followed downhill to both sides. In ωB97M-V's enthalpy it lies below the separate products.", "over_the_molecule": {"enthalpy_at_298_K_kJ_per_mol": {"ωB97M-V": 161.5, "PBE0-D3(BJ)": 155.3, "r²SCAN-D4": 140.6, "ωB97M(2)": 167.3, "CCSD(T)": 169.0}, "agreement": "They agree on its sign, and span 28 kJ/mol, or 18% of ωB97M-V's.", "the_same_in_plane_waves": {"rev-vdW-DF2": 143.5, "r²SCAN+rVV10": 140.8, "optB88-vdW": 141.7, "RPBE": 141.3}, "PBE0-D3(BJ)_entropy_at_298_K_and_1_bar_J_per_mol_K": -11}, "in_PBE0-D3(BJ)": {"imaginary_wavenumber_cm⁻¹": 242, "breaking": [{"bond": "C–C", "length_Å": 2.351, "PBE0_order": 0.26}, {"bond": "Al–O", "length_Å": 1.899, "PBE0_order": 0.38}], "forming": [{"bond": "Al–C", "length_Å": 2.082, "PBE0_order": 0.51}], "atoms_Å": "Al 0.000 0.000 0.000; C 1.561 0.120 -1.174; H 2.485 -0.097 -0.628; H 1.504 -0.580 -2.012; H 1.664 1.125 -1.595; C -0.302 1.167 1.545; H -1.253 0.960 2.046; H 0.486 1.054 2.296; H -0.316 2.221 1.252; C -2.223 -2.184 -1.575; H -3.185 -2.004 -2.070; H -1.452 -2.246 -2.341; H -2.298 -3.116 -1.019; C -1.988 -1.026 -0.679; H -2.549 -1.012 0.263; C -0.228 -1.998 0.539; H 0.616 -1.867 1.235; H -1.022 -2.442 1.138; H 0.099 -2.710 -0.219; O -1.527 0.064 -1.126"}}, "forward_rate_at_300_°C": {"log10_per_s_in_100_Pa_of_N2": {"ωB97M-V": -1.9, "PBE0-D3(BJ)": -1.3, "r²SCAN-D4": 0.1, "ωB97M(2)": -2.4, "CCSD(T)": -2.5}, "in_ωB97M-V": {"at_high_pressure": {"log10_per_s": -1.9, "Arrhenius_energy_kJ_per_mol": 172, "log10_of_the_prefactor_per_s": 13.8}, "log10_of_the_share_of_10_Pa_of_this_reactant_that_this_step_alone_would_split_at_equilibrium": -1.3}}}, {"reaction": "Al(CH3CH(CH3)O)(CH3)2 → Al(CH3CHO)(CH3)2 + CH3", "how": "a covalent bond breaks", "products_less_the_molecule": {"enthalpy_at_298_K_kJ_per_mol": {"ωB97M-V": 356.4, "PBE0-D3(BJ)": 342.0, "r²SCAN-D4": 318.7, "ωB97M(2)": 363.4, "CCSD(T)": 357.0}, "agreement": "They agree on its sign, and span 45 kJ/mol, or 13% of ωB97M-V's.", "the_same_in_plane_waves": {"rev-vdW-DF2": 342.4, "r²SCAN+rVV10": 320.5, "optB88-vdW": 336.0, "RPBE": 304.0}, "PBE0-D3(BJ)_entropy_at_298_K_and_1_bar_J_per_mol_K": 178}, "ceiling_on_the_forward_rate_at_300_°C": {"log10_per_s_in_100_Pa_of_N2": {"ωB97M-V": -13.1, "PBE0-D3(BJ)": -11.7, "r²SCAN-D4": -9.6, "ωB97M(2)": -13.7, "CCSD(T)": -13.1}, "in_ωB97M-V": {"at_high_pressure": {"log10_per_s": -13.1, "Arrhenius_energy_kJ_per_mol": 358, "log10_of_the_prefactor_per_s": 19.5}, "log10_of_the_share_of_10_Pa_of_this_reactant_that_this_step_alone_would_split_at_equilibrium": -9.5}}}, {"reaction": "Al(CH3CH(CH3)O)(CH3)2 → Al(CH3CH(CH3)O)(CH3) + CH3", "how": "a ligand leaves the metal", "products_less_the_molecule": {"enthalpy_at_298_K_kJ_per_mol": {"ωB97M-V": 356.7, "PBE0-D3(BJ)": 331.9, "r²SCAN-D4": 318.9, "ωB97M(2)": 350.8, "CCSD(T)": 344.6}, "agreement": "They agree on its sign, and span 38 kJ/mol, or 11% of ωB97M-V's.", "the_same_in_plane_waves": {"rev-vdW-DF2": 326.6, "r²SCAN+rVV10": 319.4, "optB88-vdW": 324.4, "RPBE": 303.4}, "PBE0-D3(BJ)_entropy_at_298_K_and_1_bar_J_per_mol_K": 150}, "ceiling_on_the_forward_rate_at_300_°C": {"log10_per_s_in_100_Pa_of_N2": {"ωB97M-V": -14.5, "PBE0-D3(BJ)": -12.3, "r²SCAN-D4": -11.1, "ωB97M(2)": -14.0, "CCSD(T)": -13.4}, "in_ωB97M-V": {"at_high_pressure": {"log10_per_s": -14.5, "Arrhenius_energy_kJ_per_mol": 356, "log10_of_the_prefactor_per_s": 17.9}, "log10_of_the_share_of_10_Pa_of_this_reactant_that_this_step_alone_would_split_at_equilibrium": -10.3}}}, {"reaction": "Al(CH3CH(CH3)O)(CH3)2 → Al(CH3)2 + CH3CH(CH3)O", "how": "a ligand leaves the metal", "products_less_the_molecule": {"enthalpy_at_298_K_kJ_per_mol": {"ωB97M-V": 497.2, "PBE0-D3(BJ)": 463.9, "r²SCAN-D4": 464.3, "ωB97M(2)": 497.7, "CCSD(T)": 501.3}, "agreement": "They agree on its sign, and span 37 kJ/mol, or 8% of ωB97M-V's.", "the_same_in_plane_waves": {"rev-vdW-DF2": 466.5, "r²SCAN+rVV10": 467.0, "optB88-vdW": 468.3, "RPBE": 424.6}, "PBE0-D3(BJ)_entropy_at_298_K_and_1_bar_J_per_mol_K": 170}, "ceiling_on_the_forward_rate_at_300_°C": {"log10_per_s_in_100_Pa_of_N2": {"ωB97M-V": -26.3, "PBE0-D3(BJ)": -23.2, "r²SCAN-D4": -23.3, "ωB97M(2)": -26.3, "CCSD(T)": -26.6}, "in_ωB97M-V": {"at_high_pressure": {"log10_per_s": -26.3, "Arrhenius_energy_kJ_per_mol": 500, "log10_of_the_prefactor_per_s": 19.3}, "log10_of_the_share_of_10_Pa_of_this_reactant_that_this_step_alone_would_split_at_equilibrium": -16.0}}}], "these_channels_together": {"conditions": "10 Pa of the vapour in 100 Pa of N2. In ωB97M-V at 300 °C the fastest is Al(CH3CH(CH3)O)(CH3)2 → AlH(CH3)2 + CH3C(CH3)O, which has the rate of its saddle. It's for single molecules, with no oligomer counted.", "fastest_of_them_at_300_°C": "the same in every method", "log10_of_the_forward_rate_per_s": {"100 °C": {"ωB97M-V": -7.4, "PBE0-D3(BJ)": -7.6, "r²SCAN-D4": -7.1, "ωB97M(2)": -7.4, "CCSD(T)": -8.1}, "200 °C": {"ωB97M-V": -2.2, "PBE0-D3(BJ)": -2.0, "r²SCAN-D4": -1.9, "ωB97M(2)": -2.6, "CCSD(T)": -3.1}, "300 °C": {"ωB97M-V": 0.6, "PBE0-D3(BJ)": 0.8, "r²SCAN-D4": 1.6, "ωB97M(2)": 0.2, "CCSD(T)": -0.2}, "400 °C": {"ωB97M-V": 2.5, "PBE0-D3(BJ)": 2.7, "r²SCAN-D4": 3.4, "ωB97M(2)": 2.2, "CCSD(T)": 1.8}}, "spread_across_methods_in_powers_of_ten": {"100 °C": 1.0, "200 °C": 1.2, "300 °C": 1.9, "400 °C": 1.6}, "°C_at_which_the_forward_rate_reaches_0.01_per_s": {"ωB97M-V": 205, "PBE0-D3(BJ)": 200, "r²SCAN-D4": 200, "ωB97M(2)": 220, "CCSD(T)": 235}, "°C_at_which_Al(CH3CH(CH3)O)(CH3)2 → AlH(CH3)2 + CH3C(CH3)O_alone_would_split_1%_of_10_Pa_of_its_reactant_at_equilibrium": {"ωB97M-V": 300, "PBE0-D3(BJ)": 305, "r²SCAN-D4": 305, "ωB97M(2)": 300, "CCSD(T)": 315}}, "species": [{"species": "Al(CH3CH(CH3)O)(CH3)2", "spin_in_ωB97M-V": "singlet", "in_PBE0-D3(BJ)": {"ligands": [{"ligand": "CH3", "count": 2, "distances_Å": {"Al–C": [1.944]}, "summed_bond_order": 0.83, "intrinsic_charge_e": -0.38}, {"ligand": "CH3CH(CH3)O", "count": 1, "distances_Å": {"Al–O": [1.696]}, "summed_bond_order": 0.82, "intrinsic_charge_e": -0.48}], "centre's_charge_e": {"intrinsic": 1.26, "Bader": 2.36}, "dipole_moment_D": 0.87, "highest_filled_level_eV": -7.49, "orbital_gap_eV": 7.05, "zero_point_energy_kJ_per_mol": 444.2, "entropy_at_298_K_J_per_mol_K": 441, "atoms_Å": "Al 0.000 0.000 0.000; C 1.513 0.495 -1.117; H 2.410 0.670 -0.516; H 1.746 -0.276 -1.853; H 1.317 1.426 -1.657; C -0.666 1.090 1.476; H -1.609 0.726 1.889; H 0.060 1.118 2.295; H -0.817 2.127 1.164; C -2.903 -2.372 -0.871; H -3.243 -1.412 -1.262; H -2.492 -2.952 -1.701; H -3.766 -2.905 -0.467; C -1.840 -2.170 0.192; H -2.281 -1.581 1.012; C -1.358 -3.490 0.763; H -0.603 -3.323 1.533; H -2.183 -4.051 1.206; H -0.910 -4.095 -0.028; O -0.753 -1.476 -0.364"}}, {"species": "Al(CH3CH(CH3)O)(CH3)", "spin_in_ωB97M-V": "doublet", "in_PBE0-D3(BJ)": {"ligands": [{"ligand": "CH3", "count": 1, "distances_Å": {"Al–C": [1.966]}, "summed_bond_order": 0.88, "intrinsic_charge_e": -0.36}, {"ligand": "CH3CH(CH3)O", "count": 1, "distances_Å": {"Al–O": [1.695]}, "summed_bond_order": 0.87, "intrinsic_charge_e": -0.48}], "centre's_charge_e": {"intrinsic": 0.83, "Bader": 1.56}, "atoms_Å": "Al 0.000 0.000 0.000; C -1.585 -0.320 -1.119; H -2.236 -1.100 -0.722; H -1.263 -0.599 -2.126; H -2.162 0.606 -1.193; C 2.480 2.924 -0.496; H 3.452 3.343 -0.226; H 1.725 3.350 0.166; H 2.245 3.222 -1.520; C 2.494 1.412 -0.387; H 2.726 1.141 0.654; C 3.542 0.789 -1.289; H 4.539 1.157 -1.039; H 3.331 1.037 -2.332; H 3.539 -0.297 -1.188; O 1.226 0.912 -0.734"}}, {"species": "CH3", "spin_in_ωB97M-V": "doublet", "in_PBE0-D3(BJ)": {"bond_lengths_Å": {"C–H": [1.08]}, "atoms_Å": "C 0.000 0.000 0.000; H 0.208 0.568 0.894; H -0.318 -1.029 0.076; H 0.110 0.460 -0.970"}}, {"species": "Al(CH3)2", "spin_in_ωB97M-V": "doublet", "in_PBE0-D3(BJ)": {"ligands": [{"ligand": "CH3", "count": 2, "distances_Å": {"Al–C": [1.969]}, "summed_bond_order": 0.87, "intrinsic_charge_e": -0.38}], "centre's_charge_e": {"intrinsic": 0.76, "Bader": 1.49}, "atoms_Å": "Al 0.000 0.000 0.000; C 1.022 0.867 -1.443; H 1.653 1.657 -1.020; H 1.660 0.190 -2.011; H 0.329 1.350 -2.141; C -1.183 1.140 1.086; H -1.712 0.611 1.879; H -0.596 1.945 1.544; H -1.927 1.615 0.437"}}, {"species": "CH3CH(CH3)O", "spin_in_ωB97M-V": "doublet", "in_PBE0-D3(BJ)": {"bond_lengths_Å": {"C–H": [1.09, 1.11], "C–C": [1.52], "C–O": [1.36]}, "atoms_Å": "C 0.000 0.000 0.000; H 0.848 0.132 0.674; H -0.761 0.743 0.237; H 0.347 0.173 -1.021; C -0.574 -1.407 0.118; H -0.933 -1.540 1.164; C 0.446 -2.505 -0.165; H 0.807 -2.418 -1.191; H 1.303 -2.422 0.506; H -0.008 -3.488 -0.041; O -1.732 -1.568 -0.580"}}, {"species": "Al(CH3CHO)(CH3)2", "spin_in_ωB97M-V": "doublet", "in_PBE0-D3(BJ)": {"ligands": [{"ligand": "CH3", "count": 2, "distances_Å": {"Al–C": [1.942]}, "summed_bond_order": 0.84, "intrinsic_charge_e": -0.38}, {"ligand": "CH3CHO", "count": 1, "distances_Å": {"Al–O": [1.713]}, "summed_bond_order": 0.75, "intrinsic_charge_e": -0.52}], "centre's_charge_e": {"intrinsic": 1.28, "Bader": 2.35}, "atoms_Å": "Al 0.000 0.000 0.000; C 1.124 0.738 -1.402; H 0.914 1.798 -1.569; H 2.181 0.671 -1.129; H 0.992 0.211 -2.348; C -0.274 0.735 1.783; H -1.338 0.783 2.030; H 0.193 0.100 2.543; H 0.144 1.738 1.893; C -2.060 -3.519 -0.348; H -1.206 -4.201 -0.483; H -2.806 -4.035 0.259; H -2.483 -3.347 -1.343; C -1.661 -2.248 0.290; H -1.731 -2.109 1.366; O -0.809 -1.459 -0.388"}}, {"species": "AlH(CH3)2", "spin_in_ωB97M-V": "singlet", "in_PBE0-D3(BJ)": {"ligands": [{"ligand": "CH3", "count": 2, "distances_Å": {"Al–C": [1.953]}, "summed_bond_order": 0.84, "intrinsic_charge_e": -0.39}, {"ligand": "H", "count": 1, "distances_Å": {"Al–H": [1.594]}, "summed_bond_order": 0.9, "intrinsic_charge_e": -0.25}], "centre's_charge_e": {"intrinsic": 1.03, "Bader": 2.27}, "atoms_Å": "Al 0.000 0.000 0.000; C 1.886 -0.246 0.446; H 1.980 -0.956 1.276; H 2.354 0.683 0.782; H 2.473 -0.646 -0.384; C -0.869 -0.971 -1.455; H -1.599 -1.682 -1.053; H -0.172 -1.534 -2.079; H -1.434 -0.293 -2.103; H -0.877 0.999 0.879"}}, {"species": "CH3C(CH3)O", "spin_in_ωB97M-V": "singlet", "in_PBE0-D3(BJ)": {"bond_lengths_Å": {"C–H": [1.09], "C–C": [1.51], "C–O": [1.21]}, "atoms_Å": "C 0.000 0.000 0.000; H 0.610 -0.391 0.818; H 0.644 0.311 -0.819; H -0.543 0.861 0.397; C -0.964 -1.057 -0.469; C -1.972 -1.537 0.541; H -1.468 -1.893 1.443; H -2.614 -0.707 0.847; H -2.581 -2.332 0.116; O -0.931 -1.495 -1.592"}}, {"species": "Al(CH3)3", "spin_in_ωB97M-V": "singlet", "in_PBE0-D3(BJ)": {"ligands": [{"ligand": "CH3", "count": 3, "distances_Å": {"Al–C": [1.957]}, "summed_bond_order": 0.82, "intrinsic_charge_e": -0.4}], "centre's_charge_e": {"intrinsic": 1.19, "Bader": 2.3}, "atoms_Å": "Al 0.000 0.000 0.000; C 1.242 1.505 0.149; H 1.507 1.939 -0.819; H 0.849 2.304 0.784; H 2.178 1.176 0.615; C -0.112 -1.015 -1.670; H -1.014 -1.627 -1.741; H 0.743 -1.697 -1.751; H -0.069 -0.367 -2.551; C -1.093 -0.490 1.548; H -0.518 -0.456 2.479; H -1.915 0.225 1.673; H -1.541 -1.482 1.463"}}, {"species": "CH3CHO", "spin_in_ωB97M-V": "singlet", "in_PBE0-D3(BJ)": {"bond_lengths_Å": {"C–H": [1.09, 1.11], "C–C": [1.49], "C–O": [1.2]}, "atoms_Å": "C 0.000 0.000 0.000; H 0.136 1.085 -0.033; H -0.879 -0.221 -0.612; H -0.163 -0.328 1.025; C 1.198 -0.668 -0.592; H 1.428 -0.382 -1.640; O 1.891 -1.462 -0.018"}}], "relaxed_again_in_plane_waves": {"method": "From the same search, relaxed in rev-vdW-DF2 with the spin held, and with vibrations by finite differences. Its entropy is harmonic, at 1 bar, with softer modes raised to 50 cm⁻¹.", "species": [{"species": "Al(CH3CH(CH3)O)(CH3)2", "in_rev-vdW-DF2": {"spin": "singlet", "entropy_at_298_K_J_per_mol_K": 456, "wavenumbers_cm⁻¹_(imaginary_as_negative)": "18 21 44 67 78 149 186 222 225 265 327 421 439 538 566 609 660 675 702 744 857 897 912 1020 1118 1121 1154 1188 1188 1320 1329 1345 1362 1403 1404 1407 1408 1428 1433 1441 1455 2846 2932 2935 2938 2943 2996 2997 3009 3010 3014 3017 3018 3024"}}]}, "run_times": ["search over shapes, conformers and spins, with the learned potential OrbMol-v2, 10 runs (4 to 20 atoms): 10 to 186 s each on 4 vCPUs (AMD EPYC).", "rev-vdW-DF2 relaxations and vibrations in plane waves, in the DFT code (20 atoms): 1,864 s on 8 vCPUs (AMD EPYC).", "single points in four functionals in plane waves, in the DFT code, in which at least one calculation stopped for want of memory, 2 runs (20 atoms): 85 to 99 s each on 8 vCPUs (AMD EPYC).", "single points in four functionals in plane waves, in the DFT code, 2 runs (20 atoms): 70 to 134 s each on 16 vCPUs (AMD EPYC).", "PBE0-D3(BJ) relaxations and vibrations, in the DFT code, 3 runs (16 to 20 atoms): 129 to 219 s each on 8 vCPUs (AMD EPYC).", "single points in four functionals, with PBE0's charges and bond orders, in the DFT code, 5 runs (16 to 20 atoms): 50 to 97 s each on 8 vCPUs (AMD EPYC).", "survey of the ways to fall apart, with the learned potential OrbMol-v2 (20 atoms): 118 s on 4 vCPUs (AMD EPYC).", "CCSD(T) in a triple-zeta basis, and MP2 in a quadruple-zeta one, in the DFT code, 6 runs (13 to 20 atoms): 31 to 418 s each on 16 vCPUs (AMD EPYC).", "single points in four functionals in plane waves, in the DFT code, 11 runs (4 to 20 atoms): 56 to 302 s each on 8 vCPUs (AMD EPYC).", "PBE0-D3(BJ) relaxations and vibrations, in the DFT code, 7 runs (4 to 13 atoms): 8 to 77 s each on 4 vCPUs (AMD EPYC).", "single points in four functionals, with PBE0's charges and bond orders, in the DFT code, 7 runs (4 to 13 atoms): 8 to 101 s each on 4 vCPUs (AMD EPYC).", "CCSD(T) in a triple-zeta basis, and MP2 in a quadruple-zeta one, in the DFT code, 2 runs (4 to 7 atoms): 4 to 9 s each on 4 vCPUs (AMD EPYC).", "CCSD(T) in a triple-zeta basis, and MP2 in a quadruple-zeta one, in the DFT code, 4 runs (9 to 11 atoms): 9 to 164 s each on 8 vCPUs (AMD EPYC).", "search for a saddle point, with the learned potential OrbMol-v2, 6 runs (20 atoms): 313 to 761 s each on 4 vCPUs (AMD EPYC).", "PBE0-D3(BJ) saddle search and vibrations, in the DFT code, 2 runs (20 atoms): 95 to 421 s each on 8 vCPUs (AMD EPYC)."]}